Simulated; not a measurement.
{"formula": "AgBi2VO6", "space_group": "R3", "property": "piezoelectric response", "method": {"name": "r²SCAN, from the Berry phases and stresses of strained cells, the Born charges and the vibrations at Γ, at 0 K", "program": "dft", "known_error": "In our tests of r²SCAN on three crystals like wurtzite, d₃₃ was 2 to 20% from the measured one, and a soft crystal's coefficients, or those whose electrons' and atoms' parts largely cancel, can be much further off."}, "notes": ["The coefficients are the independent ones of one domain, in Voigt's notation, with x along a and y in the plane of a and b. e is for a held strain, and d for a free crystal. Both change sign in the inverted crystal.", "The values leave out spin–orbit coupling.", "The remaining notes are on the crystal's structure and ground state.", "r²SCAN puts Cu's and Ag's filled d levels too high, so such a compound's gap is typically 0.8 to 1.5 eV too narrow, and can close.", "With spin–orbit coupling a gap in r²SCAN is usually too narrow, so it needn't be nearer the real one than the gap without."], "caution": "The crystal's structure or ground state is in some doubt; see the notes after the results.", "structure": {"cell": {"a": 5.808, "c": 14.346}, "sites": [["Ag", "3a", 0, 0, 0], ["Bi", "3a", 0, 0, 0.2533], ["Bi", "3a", 0, 0, 0.75], ["V", "3a", 0, 0, 0.4692], ["O", "9b", 0.0064, 0.7453, 0.3638], ["O", "9b", 0.0592, 0.2946, 0.5225]], "relaxed_in": "r²SCAN", "starting_structure": "a calculated one from the Alexandria database"}, "values": {"largest_longitudinal_e_C_per_m2": null, "largest_longitudinal_d_pC_per_N": null, "largest_shear_d_pC_per_N": null, "size_of_hydrostatic_d_pC_per_N": null, "largest_longitudinal_g_mV_m_per_N": null, "largest_thickness_coupling_k2_percent": null, "largest_shear_thickness_coupling_k2_percent": null, "largest_clamped_film_e31f_C_per_m2": null, "largest_harvesting_figure_GPa": null, "e_C_per_m2": null, "d_pC_per_N": null}, "ground_state": {"method": "r²SCAN", "program": "dft", "energy_above_hull_meV_per_atom": 89, "magnetic_order": "none"}, "notes_on_the_results": {"notes": ["No reliable coefficients were found. With the atoms free, the lowest eigenvalue of the elastic constants, which counts a shear's constant twice, is −4.3 GPa. That rests on soft vibrations, a small error in which would change it greatly, so the calculation can't tell whether the crystal is mechanically stable. The lowest eigenvalue belongs to a strain in the proportions ε₄ = 0.1, ε₅ = −0.1, ε₆ = 1, with x along a and y in the plane of a and b. What the strained cells gave in r²SCAN follows. Those numbers are for a cell that is held in this shape, and don't count as results. Elastic constants, with the atoms free and no field: C₁₁ = 142, C₁₂ = 145, C₁₃ = 28.7, C₃₃ = 49.2, C₄₄ = 23.4, C₁₄ = 2.9 and C₁₅ = 3.8 GPa. Piezoelectric stress coefficients, with x along a and y in the plane of a and b: e₁₁ = −0.09, e₁₄ = −0.39, e₁₅ = 1.10, e₂₂ = 2.04, e₃₁ = 1.39 and e₃₃ = 1.95 C/m².", "The remaining notes are on the crystal's structure and ground state.", "By learned potentials' estimate, a mixture with Bi₃VO₇ (from OQMD, space group P-1), which is large and not calculated here, lies about 6 meV per atom below the lowest calculated mixture of competing phases. That is too little for an estimate to count, so the energy above the hull may be too low. The estimate rests on a structure that a learned potential relaxed, and DFT didn't."]}, "run_times": {"this_property": ["r²SCAN DFPT Γ-point phonons, permittivity and Born charges with their ground state (10 atoms, 5×5×5 k-mesh, further k-points of its own for the field's response): 31 s on 16 vCPUs (Intel Xeon).", "r²SCAN single point with Berry-phase polarisation, 5 runs (10 atoms, 6×6×6 k-mesh): 32 to 67 s each on 4 vCPUs (Intel Xeon), summing to 3.5 min.", "Together these used 22 vCPU-minutes."]}}